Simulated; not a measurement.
{"step": "MoCl4* + Zn* → MoCl3* + ZnCl*", "covered_by": "Zn*, 16 in the cell, or 14.3 a nm²", "face": "Mo(110)", "about": "Part of a network of reactions for the thermal atomic layer deposition of Mo on itself. The slab was cut from the crystal at rev-vdW-DF2's lattice (a = 3.149 Å), and is 6.7 Å thick, with its lowest 50% of atoms held. In rev-vdW-DF2's tests of this slab with Cl, CO and an adatom, a finer k-mesh than the energies' moved an energy of adsorption by up to 0.03 eV (1.5%), a wider cell (where the site was the same) by 0.02 eV (0.8%), and more held layers by 0.02 eV (0.9%), where the percentages are of those energies' mean size. ", "method": "Plane-wave PAW DFT in our DFT code. rev-vdW-DF2 made the structures and vibrations, from starts that learned potentials proposed, and r²SCAN+rVV10, optB88-vdW and RPBE are single points on those structures. optB88-vdW is close kin to rev-vdW-DF2, so their agreement shows little. RPBE has no dispersion, so it binds large fragments too weakly, to the slab and to each other. A star marks what is adsorbed. Energies are electronic, with no zero-point energy unless they say so. PET-MAD ran with D3 dispersion. The slab is Mo64, with its lowest 32 atoms held, in a cell of 1.12 nm² by 27.5 Å, with a dipole correction. Its k-mesh is 2×2 shifted for structures and 3×3 for energies, which are extrapolated from a Gaussian smearing of 0.2 eV. Each energy had a search for lower electronic states. rev-vdW-DF2's also tested for a magnet, and the other methods have spin only where it found one. In a bond or a structure the slab's atoms are marked (s) and the layer's (l), and z is from the slab's highest atom under the layer alone. Atoms count as bonded within 1.22 times the sum of their covalent radii plus 0.1 Å, and hollows of different stacking aren't told apart. Wavenumbers are with the slab held still, so by the reduced mass the stretch of a bond to one of its atoms is too low, by up to about half where that atom is much the lighter. The layer is held still too, so the stretch of a heavy atom's bond to one of its light atoms can be several times too low. The layer serves as the surface. Its atoms stay near their places in the lowest arrangement found in which all touch the slab, and none of the slab's moves by over about 1.8 Å. Each energy is taken against that layer alone. Whatever the equation names is added to the whole layer. Whether such a layer would form, or last at a process's temperature, isn't tested here. Each reactant and product is at its lowest found, in a cell of its own with the whole layer.", "the_layer_alone_in_rev-vdW-DF2": {"copies_by_their_bonds": {"Zn to 4 Mo": 16}, "contacts_of_bonding_length_between_copies": {"Zn–Zn": 32}}, "search": "The learned potential PET-MAD began 18 scans and 40 guesses with the bonds half made, and refined the lowest. DFT tried 2 of its lowest paths, and a lower one may exist. Moves between sites are taken to be faster than the step.", "known_errors": ["Against 15 barriers of small molecules on Ru, Rh, Ir and NiAl, derived from measurements (three are those of functionals that match molecular beams, one of them RPBE), the mean absolute error was 0.41 eV (46% of the mean size) in rev-vdW-DF2, 0.50 (55%) in r²SCAN+rVV10, 0.35 (39%) in optB88-vdW and 0.16 (18%) in RPBE. On average rev-vdW-DF2 put the 7 from the gas 0.56 eV (77%) too low, the 5 splittings on the surface 0.29 eV (31%) too low and the 3 recombinations 0.28 eV (22%) too high. In rev-vdW-DF2, 29 differences between them of over 0.2 eV (0.87 on average) were 58% off, and 86% had the right sign. So rev-vdW-DF2 missed our pass mark (0.2 eV and 25%, with differences under 50% off and 85% right in sign). RPBE met it. Trends between faces are barely tested. No measured case had a halogen, a precursor or a large ligand, or was on Mo or a silicide.", "In all 26 whole reactions that were checked against tabulated enthalpies (of metal halides, carbonyls and RuO₄), all four methods put the way from the gaseous precursor to the film too far uphill, by a mean 1.6 to 1.9 eV a molecule (47% to 57% of the mean size). Their spread doesn't show this error, and how it's shared among the steps is unknown.", "That check is of clean faces. Among spectators only two values were checked, water's binding among O on Ru and CO's barrier to burning among O on Rh (with 0.44 of a layer, against the measured 0.5), and the mean absolute error was 0.18 eV (20% of the mean size) in rev-vdW-DF2, 0.33 (37%) in r²SCAN+rVV10, 0.18 (21%) in optB88-vdW and 0.27 (30%) in RPBE. These are too few for a pass.", "A lower arrangement may exist. A fragment that is no step's reactant has seldom had such a start.", "Of 161 random states and tops on covered faces, a search twice as long from another seed found one lower by over 0.1 eV for 29 (18%), by 1.12 eV at most, and only a higher one for 25. It found one for 1 of the 2 that had none.", "In 14 random cases with no spin in the narrower cells, VASP's r²SCAN+rVV10 gave the saddles' heights over their two ends within 0.008 eV of this program's on average (1.0% of their mean size), and 0.04 eV at worst."], "outcome": "The top is a saddle that was converged on DFT's forces, with a negative curvature along its mode. DFT relaxations from its two sides gave the structures before and after it. Those could stop at 0.05 eV/Å, so either may be a shelf and no true minimum.", "top_above_the_reactants_eV": {"covered": {"rev-vdW-DF2": 0.51, "r²SCAN+rVV10": 0.79, "optB88-vdW": 0.53, "RPBE": 0.59, "range": "0.28 eV, 46% of their mean size (0.28 eV without RPBE)"}}, "rates": {"about": "By transition-state theory, at kT/h over the highest in free energy of the top and the two sides, with no tunnelling, diffusion or count of equivalent paths. Where two fragments meet, a constant is per site, and is to be multiplied by both coverages. The adsorbate's atoms vibrate harmonically on a rigid slab, with imaginary modes and those under 50 cm⁻¹ raised to that, which understates the entropy of what is loosely bound. They leave out the layer's own vibrations and the entropy of its arrangements. The products apart have no energy here, so no rise to them is counted.", "°C": [200, 300, 400], "forward": {"rev-vdW-DF2_zero_point_change_to_the_top_eV": -0.02, "rev-vdW-DF2_prefactor_over_the_top_at_300_°C_per_s": "1.3e+13", "log10_rate_constant_per_s": {"rev-vdW-DF2": [7.9, 8.8, 9.5], "r²SCAN+rVV10": [4.9, 6.3, 7.4], "optB88-vdW": [7.6, 8.6, 9.3], "RPBE": [7.0, 8.1, 8.9], "range": [3.0, 2.5, 2.1], "range_without_RPBE": [3.0, 2.5, 2.1]}}}, "in_rev-vdW-DF2": {"apart": {"MoCl4*": "Mo to 1 Zn; Cl to 1 Zn (×4)", "Zn*": "Zn to 4 Zn"}, "along_the_path": {"before": {"eV_against_the_top_on_the_structures_mesh": -0.41, "parting_Mo1–Cl2_Å": 2.44, "forming_Cl2–Zn6_Å": 3.15, "bonded": "Mo to 3 Zn; Cl to 1 Zn (×4); Zn to 3 Zn"}, "top": {"eV_against_the_top_on_the_structures_mesh": 0.0, "parting_Mo1–Cl2_Å": 3.45, "forming_Cl2–Zn6_Å": 2.49, "bonded": "Mo to 3 Zn; Cl to 1 Zn (×4); Zn to 4 Zn"}, "after": {"eV_against_the_top_on_the_structures_mesh": -0.15, "parting_Mo1–Cl2_Å": 4.55, "forming_Cl2–Zn6_Å": 2.32, "bonded": "Mo to 3 Zn; Cl to 1 Zn (×3); Zn to 3 Zn"}}, "at_the_top": {"bonds_to_the_slab_Å": {"Mo1–Zn(l)": [2.58, 2.61, 3.18], "Cl2–Zn(l)": [2.45], "Cl3–Zn(l)": [2.62], "Cl4–Zn(l)": [2.54], "Cl5–Zn(l)": [2.61], "Zn6–Zn(l)": [2.54, 2.64, 2.72, 2.96]}, "own_bonds_Å": {"Mo1–Cl3": 2.4, "Mo1–Cl4": 2.43, "Mo1–Cl5": 2.37, "Cl2–Zn6": 2.49}, "bader_charge_e": -1.11, "bader_charges_e": {"Mo1": 0.97, "Cl2": -0.61, "Cl3": -0.56, "Cl4": -0.59, "Cl5": -0.57, "Zn6": 0.24}, "work_function_eV": {"the_layer_alone": 4.59, "with_it": 4.88}, "moment_of_the_cell_μB": 1.75, "wavenumbers_cm-1": "57i 34 48 51 67 72 76 89 103 108 115 119 137 155 194 264 275 306", "structure_Å": "Mo1 0.00 0.00 4.29; Cl2 -3.00 1.67 4.62; Cl3 2.00 -1.27 4.64; Cl4 1.43 1.94 4.64; Cl5 -1.72 -1.55 4.78; Zn6 -5.24 2.61 4.08; Zn(l) 2.00 1.36 2.24; Zn(l) -0.67 1.30 2.13; Zn(l) 0.38 -1.32 2.11; Zn(l) -3.35 1.29 2.23; Zn(l) 3.12 -1.27 2.27; Zn(l) -2.30 -1.29 2.26; Zn(l) -6.80 3.84 2.23; Zn(l) -6.16 1.18 2.19; Zn(l) -4.10 4.02 2.15"}}, "notes": ["The equation's Zn* is a further atom on the whole layer, which is often bound more weakly than the layer's own, and its coverage isn't the layer's. Handing the same piece to the layer's own atoms is another step, the plain splitting.", "The clean face's top is no saddle.", "Where a top lies below the reactants or the products, the barrier is only the rise to the higher of those."], "doubts": ["Some of these results are doubtful; see the notes after them."], "notes_on_the_results": {"doubts": ["In rev-vdW-DF2 4 of 5 starts of MoCl4* on the clean face didn't stay as they were. The lowest of those became MoCl2* + 2 Cl*, 0.98 eV below the given state, which may be short-lived.", "On PET-MAD 63 of 64 starts of MoCl4* on the clean face broke up, so it may split as it lands. Its state is only the lowest that stayed whole."]}, "run_times": ["a search for a fragment's layers with the learned potential PET-MAD (89 atoms): 1,170 s on 16 vCPUs (AMD EPYC).", "anneals by molecular dynamics, and relaxations with a learned potential, and not DFT (80 atoms): 114 s on one shared H100.", "relaxations with a learned potential, and not DFT (80 atoms): 1 s on one shared H100.", "rev-vdW-DF2 relaxation of a slab in our DFT code (80 atoms): 41 s on 16 vCPUs (AMD EPYC).", "rev-vdW-DF2 single point on a slab in our DFT code, with a search for lower electronic states, 4 runs (80 to 86 atoms): 30 to 757 s each on 16 vCPUs (AMD EPYC).", "a search for a fragment's poses with the learned potential PET-MAD (85 atoms): 603 s on 16 vCPUs (AMD EPYC).", "a search for a step's saddles with the learned potential PET-MAD (86 atoms): 2,237 s on 16 vCPUs (AMD EPYC).", "rev-vdW-DF2 search for a saddle and its ends in our DFT code, with the learned potential PET-MAD choosing the steps (86 atoms): 2,436 s on 16 vCPUs (AMD EPYC).", "r²SCAN+rVV10 single point on a slab in our DFT code, with a search for lower electronic states, 2 runs (80 to 86 atoms): 274 to 1,783 s each on 16 vCPUs (Intel Xeon).", "optB88-vdW single point on a slab in our DFT code, with a search for lower electronic states, 2 runs (80 to 86 atoms): 66 to 437 s each on 16 vCPUs (AMD EPYC).", "RPBE single point on a slab in our DFT code, with a search for lower electronic states, 2 runs (80 to 86 atoms): 69 to 652 s each on 16 vCPUs (AMD EPYC, Intel Xeon).", "rev-vdW-DF2 force constants of an adsorbate by finite differences in our DFT code (86 atoms): 1,294 s on 16 vCPUs (Intel Xeon)."]}